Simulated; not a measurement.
{"formula": "PmTbS3", "space_group": "Pnma", "property": "band gap", "method": {"name": "HSE06, without phonons or spin–orbit coupling", "program": "our DFT code", "known_error": "In our tests on six semiconductors with 4f electrons in the core, HSE06's gap was narrower than the measured one, mostly an edge of absorption, by 0.35 eV on average and by up to 0.6."}, "notes": ["Real 4f levels can lie within the gap, and absorb light below it.", "The remaining notes are on the crystal's structure and ground state.", "Pm and Tb are calculated as trivalent, with their 4f electrons held in the core, so those moments and levels are left out. Their PAW files are pslibrary's, regenerated with an added f projector that was set by agreement with VASP."], "values": {"band_gap_eV": 1.51, "gap_type": "direct", "valence_top_at": "Γ", "conduction_bottom_at": "Γ", "least_direct_gap_eV": 1.51}, "structure": {"cell": {"a": 7.389, "b": 3.974, "c": 15.383}, "sites": [["Pm", "4c", 0.1431, 0.25, 0.2022], ["Tb", "4c", 0.2675, 0.25, 0.9566], ["S", "4c", 0.0112, 0.25, 0.394], ["S", "4c", 0.1491, 0.25, 0.7834], ["S", "4c", 0.3749, 0.25, 0.5641]], "relaxed_in": "r²SCAN", "starting_structure": "a calculated one from the Alexandria database"}, "ground_state": {"method": "r²SCAN", "program": "our DFT code", "energy_above_hull_meV_per_atom": 0, "band_gap_eV": 1.06, "magnetic_order_without_4f_moments": "none"}, "run_times": {"this_property": ["Our DFT code, HSE06 single point with band energies (20 atoms, 32 k-points, bands at 3 k-points): 3.3 min on 32 vCPUs (Intel Xeon)."]}}